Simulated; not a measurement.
{"material": "amorphous Zn₅₈In₁₈W₁₃Zr₁₁ oxide", "family": "amorphous oxide semiconductors", "design": {"base": "Zn", "second": "W", "second_percent": 13, "third": "In", "third_percent": 18, "fourth": "Zr", "fourth_percent": 11}, "nominal_atomic_percent": {"In": 7.32, "O": 59.35, "W": 5.28, "Zn": 23.58, "Zr": 4.47}, "method": "One cell of this glass, which learned potentials quenched from the melt and DFT then relaxed. One cell's values scatter about the glass's. Springs kept the hot anions from pairing. So fast a quench leaves more disorder than a real glass has, and the composition may really crystallise or unmix. VASP then calculated the cells in r²SCAN+rVV10 at one k-point, without spin. A cell counts as relaxed if no force is over 0.15 eV/Å. A learned potential proposes how the ions follow a strain or a field, and directions in which it slides are pinned. That can leave one cell's modulus a fifth too high. The moduli are Voigt's averages, an upper bound. Neighbours are counted within 1.32 times the cation's usual distance to its three nearest anions, and their means are over the cations. The mean bond length averages each kind of bond's median. The formation energy is from the elements' crystals and molecules, whose runs had their own cutoff and k-meshes, with no correction. The electrons' responses are plain r²SCAN's. The spectrum is of independent electrons on a finer mesh, with the empty bands raised by HSE06's shift. Tauc's line is fitted where α is 30,000 to 200,000 per cm, and no gap is given where it ends well below the cells' lowest transitions. The index is at 633 nm, from ε∞ in a finite field, with that spectrum's dispersion.", "check_against_measurements": {"summary": "Against measurements on dense films and bulk glasses of oxides and oxynitrides, this method's mean error, and its root-mean-square error in a change, were: density 1% low and 5% (45 cases); Young's modulus 18% low and 21% (29 cases); index 1% high and 3% (34 cases); dielectric constant κ 3% low and 37% (76 cases); Tauc gap 13% low and 23% (31 cases, and 1 with no value). Over amorphous materials of all sorts, they were 1% high and 2% for 50 bond lengths, and 1% high and 13% for 53 coordination numbers. No formation energy or thermal conductivity was compared.", "properties": {"density": {"bar": "met", "least_change_taken_as_resolved": "12%"}, "Young's modulus": {"bar": "missed, with an error in a change of 21% (23% among films), against a bar of 11% and 64% for predicting no change", "least_change_taken_as_resolved": "26%"}, "refractive index": {"bar": "missed, with an error in a change of 4.1% among films, against a bar of 3.5% and 19% for predicting no change", "least_change_taken_as_resolved": "7%"}, "dielectric constant κ": {"bar": "missed, with an error in a change of 37% (45% among films), against a bar of 15% and 90% for predicting no change", "least_change_taken_as_resolved": "57%"}, "mean bond length": {"bar": "missed, with an error in a change of 2.7% among films, against a bar of 2% and 22% for predicting no change", "least_change_taken_as_resolved": "4%"}, "mean coordination number": {"bar": "missed, with an error in a change of 13% (15% among films), against a bar of 10% and 69% for predicting no change", "least_change_taken_as_resolved": "17%"}}}, "atoms_in_the_cell": {"In": 8, "O": 61, "W": 5, "Zn": 24, "Zr": 5}, "density_g_per_cm3": 6.425, "youngs_modulus_gpa": 108.737, "mean_coordination": 4.952, "mean_bond_length_angstrom": 2.032, "formation_energy_ev_per_atom": -2.059, "bulk_modulus_gpa": 114.467, "shear_modulus_gpa": 40.523, "failures": [], "structure_from_the_learned_potential": {"cubic_cell_side_angstrom": 10.804, "positions_angstrom": {"In": [[4.973, 10.072, 9.153], [0.441, 4.483, 1.612], [5.811, 6.065, 9.212], [0.097, 7.041, 10.379], [5.983, 2.402, 4.492], [10.415, 8.858, 2.469], [4.293, 7.578, 6.087], [3.162, 2.445, 2.086]], "O": [[7.683, 5.086, 8.965], [4.904, 1.621, 2.899], [9.891, 5.074, 10.643], [8.075, 10.354, 5.541], [6.181, 8.468, 5.255], [2.104, 0.554, 2.642], [2.43, 8.143, 7.073], [7.298, 8.868, 7.828], [6.907, 7.267, 10.747], [7.992, 2.115, 3.93], [2.179, 2.954, 3.929], [10.402, 2.691, 2.283], [3.49, 0.569, 8.393], [4.935, 5.107, 0.097], [1.974, 3.291, 0.564], [8.113, 6.086, 5.683], [1.077, 9.08, 4.61], [9.988, 3.864, 8.057], [6.592, 9.986, 2.653], [4.73, 9.409, 7.047], [5.571, 0.593, 5.542], [7.406, 2.676, 9.587], [9.47, 7.442, 8.919], [4.941, 3.57, 8.579], [9.431, 7.91, 0.821], [4.216, 9.916, 0.468], [9.712, 2.448, 10.435], [9.092, 1.298, 7.154], [9.887, 8.947, 6.574], [6.83, 6.866, 2.907], [3.615, 4.586, 2.421], [10.26, 3.73, 5.196], [1.696, 8.757, 2.211], [9.338, 10.316, 9.81], [1.129, 5.581, 3.537], [0.677, 10.801, 7.518], [4.454, 1.924, 0.262], [10.647, 0.669, 4.89], [9.3, 5.147, 2.53], [6.407, 0.474, 7.902], [2.654, 0.32, 5.476], [10.692, 6.289, 6.29], [4.04, 3.191, 6.127], [9.802, 10.738, 2.144], [2.284, 4.92, 6.403], [5.447, 4.494, 4.227], [2.238, 2.97, 8.381], [1.385, 0.506, 10.701], [4.39, 7.235, 1.957], [2.941, 5.546, 8.937], [3.9, 9.318, 3.861], [6.954, 3.23, 6.277], [4.609, 7.888, 9.363], [1.541, 6.128, 0.798], [9.572, 7.66, 3.886], [1.445, 8.597, 9.86], [7.399, 1.502, 1.277], [6.667, 10.179, 10.426], [3.528, 6.588, 4.46], [6.962, 4.269, 1.464], [5.083, 5.877, 7.14]], "W": [[6.536, 10.026, 6.473], [10.011, 10.776, 6.393], [9.01, 3.902, 9.518], [2.369, 10.156, 3.962], [3.4, 4.146, 7.782]], "Zn": [[2.485, 6.939, 2.615], [8.727, 2.71, 5.727], [0.383, 10.269, 9.398], [2.763, 7.522, 8.908], [6.473, 5.099, 5.949], [0.438, 4.486, 6.767], [5.545, 8.458, 3.179], [8.399, 3.188, 2.266], [8.19, 6.441, 1.468], [8.21, 0.984, 10.352], [5.111, 8.097, 0.448], [2.733, 1.747, 9.948], [8.155, 0.386, 2.98], [0.374, 2.372, 4.036], [0.783, 7.918, 6.134], [5.897, 3.283, 0.033], [9.004, 7.056, 7.127], [3.008, 4.94, 0.161], [7.745, 7.613, 4.486], [4.018, 1.285, 6.581], [10.781, 1.244, 1.033], [2.526, 10.07, 7.27], [2.298, 9.706, 0.631], [6.471, 2.421, 7.921]], "Zr": [[5.693, 0.427, 1.366], [10.072, 5.71, 4.337], [5.487, 5.426, 2.254], [8.135, 8.714, 9.808], [3.237, 4.554, 4.534]]}}, "structure_relaxed_by_dft": {"cubic_cell_side_angstrom": 10.774, "positions_angstrom": {"In": [[4.952, 10.076, 9.133], [0.441, 4.46, 1.602], [5.815, 6.053, 9.181], [0.104, 7.022, 10.343], [5.968, 2.404, 4.486], [10.372, 8.815, 2.478], [4.259, 7.553, 6.072], [3.142, 2.433, 2.054]], "O": [[7.681, 5.094, 8.899], [4.881, 1.624, 2.898], [9.853, 5.075, 10.623], [8.046, 10.314, 5.469], [6.159, 8.418, 5.243], [2.046, 0.579, 2.629], [2.416, 8.123, 7.055], [7.287, 8.883, 7.816], [6.895, 7.246, 10.711], [7.977, 2.131, 3.939], [2.171, 2.95, 3.901], [10.379, 2.673, 2.274], [3.452, 0.569, 8.366], [4.933, 5.111, 0.086], [1.963, 3.294, 0.531], [8.09, 6.028, 5.679], [1.092, 9.007, 4.602], [9.97, 3.818, 8.031], [6.589, 9.954, 2.662], [4.713, 9.391, 6.998], [5.57, 0.595, 5.513], [7.383, 2.677, 9.56], [9.446, 7.434, 8.897], [4.925, 3.563, 8.572], [9.408, 7.877, 0.824], [4.218, 9.893, 0.469], [9.683, 2.444, 10.42], [9.023, 1.284, 7.13], [9.841, 8.901, 6.567], [6.838, 6.835, 2.892], [3.603, 4.577, 2.378], [10.272, 3.695, 5.197], [1.69, 8.764, 2.21], [9.329, 10.297, 9.817], [1.164, 5.559, 3.545], [0.64, 0.023, 7.493], [4.444, 1.91, 0.248], [10.624, 0.623, 4.859], [9.295, 5.118, 2.546], [6.341, 0.477, 7.887], [2.633, 0.319, 5.463], [10.668, 6.236, 6.31], [4.028, 3.192, 6.105], [9.748, 10.691, 2.149], [2.305, 4.958, 6.371], [5.433, 4.485, 4.197], [2.217, 2.986, 8.334], [1.384, 0.516, 10.679], [4.386, 7.222, 1.94], [2.91, 5.541, 8.928], [3.901, 9.343, 3.807], [6.925, 3.23, 6.263], [4.627, 7.886, 9.305], [1.527, 6.126, 0.814], [9.57, 7.616, 3.912], [1.443, 8.582, 9.83], [7.373, 1.516, 1.295], [6.661, 10.165, 10.406], [3.545, 6.587, 4.414], [6.986, 4.298, 1.414], [5.029, 5.842, 7.129]], "W": [[6.512, 9.983, 6.454], [9.941, 10.726, 6.363], [8.986, 3.886, 9.494], [2.341, 10.13, 3.936], [3.402, 4.163, 7.749]], "Zn": [[2.484, 6.955, 2.608], [8.706, 2.741, 5.738], [0.39, 10.27, 9.364], [2.772, 7.511, 8.886], [6.429, 5.088, 5.928], [0.482, 4.434, 6.773], [5.54, 8.419, 3.178], [8.379, 3.158, 2.248], [8.18, 6.365, 1.428], [8.175, 0.98, 10.346], [5.11, 8.079, 0.434], [2.7, 1.774, 9.902], [8.142, 0.368, 3.065], [0.375, 2.325, 4.026], [0.756, 7.885, 6.144], [5.87, 3.277, 0.019], [8.968, 6.946, 7.145], [3.006, 4.954, 0.165], [7.737, 7.561, 4.487], [4.006, 1.277, 6.552], [10.751, 1.212, 1.052], [2.473, 10.049, 7.253], [2.298, 9.685, 0.618], [6.442, 2.413, 7.897]], "Zr": [[5.679, 0.427, 1.387], [10.079, 5.666, 4.344], [5.486, 5.416, 2.237], [8.123, 8.705, 9.811], [3.219, 4.551, 4.493]]}}, "run_times": ["melt and quench on the learned potential PET-MAD-S 1.6 (with VASP's single points, to correct its pressure), 6 runs (97 to 103 atoms): 2,524 to 5,164 s each on 16 vCPUs (AMD EPYC, Intel Xeon).", "r²SCAN+rVV10 relaxation in VASP, 6 runs (97 to 103 atoms): 2,028 to 29,168 s each on 16 vCPUs (AMD EPYC, Intel Xeon).", "r²SCAN response to a field in VASP, 4 runs (97 to 103 atoms): 1,516 to 2,952 s each on 16 vCPUs (AMD EPYC, Intel Xeon).", "r²SCAN+rVV10 force constants in VASP, 4 runs (97 to 103 atoms): 1,723 to 3,651 s each on 16 vCPUs (AMD EPYC).", "r²SCAN+rVV10 elastic constants in VASP, 6 runs (97 to 103 atoms): 3,116 to 5,190 s each on 16 vCPUs (AMD EPYC, Intel Xeon).", "HSE06 levels in VASP, 4 runs (97 to 103 atoms): 293 to 691 s each on 16 vCPUs (AMD EPYC, Intel Xeon).", "r²SCAN optical spectrum in VASP, 4 runs (97 to 103 atoms): 1,248 to 1,583 s each on 16 vCPUs (AMD EPYC, Intel Xeon)."]}